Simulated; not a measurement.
{"formula": "GaSnO2F", "space_group": "P4mm", "property": "band gap", "method": {"name": "HSE06, without phonons or spin–orbit coupling, but for the values that name the coupling", "program": "dft", "known_error": "In our tests on 31 oxides and halides of Zn, Cd, Ga, In, Ge, Sn or Sb, HSE06's gap was nearly always narrower than the measured one, by 0.55 eV on average."}, "notes": ["The change that spin–orbit coupling makes to the gap is from HSE06 made self-consistent with it."], "structure": {"cell": {"a": 3.747, "c": 4.894}, "sites": [["Ga", "1a", 0, 0, 0], ["Sn", "1b", 0.5, 0.5, 0.3842], ["O", "2c", 0.5, 0, 0.1211], ["F", "1a", 0, 0, 0.6279]], "relaxed_in": "r²SCAN", "starting_structure": "a calculated one from the Open Quantum Materials Database"}, "values": {"band_gap_eV": 3.28, "gap_type": "indirect", "valence_top_at": "R", "conduction_bottom_at": "Z", "least_direct_gap_eV": 3.96, "least_direct_gap_at": "Z", "band_gap_with_spin_orbit_eV": 3.27, "least_direct_gap_with_spin_orbit_eV": 3.95}, "ground_state": {"method": "r²SCAN", "program": "dft", "energy_above_hull_meV_per_atom": 85, "band_gap_eV": 2.57, "band_gap_with_spin_orbit_eV": 2.57, "magnetic_order": "none"}, "run_times": {"this_property": ["HSE06 single point with band energies (5 atoms, 180 k-points, bands at 2 k-points): 11 s on 16 vCPUs (AMD EPYC).", "HSE06 single point (5 atoms, 64 k-points): 5 s on 16 vCPUs (AMD EPYC).", "HSE06+SOC single point (5 atoms, 64 k-points): 16 s on 16 vCPUs (AMD EPYC).", "Together these used 8.5 vCPU-minutes."]}}